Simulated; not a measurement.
{"formula": "Ti2CoIr2CuAl2", "space_group": "P-4m2", "property": "altermagnetism and spin splitting", "method": {"name": "r²SCAN", "program": "dft", "known_error": "Its classing of a given order agreed with a second analysis for all 137 antiferromagnets in our tests, so it is as sure as the calculated order and structure."}, "notes": ["In the calculated order, spins are opposed in all of the Co–Co pairs at 4.26 Å and in none at 6.03 Å. The real crystal's pattern can be another.", "The values leave out spin–orbit coupling.", "The remaining notes are on the crystal's structure and ground state.", "r²SCAN puts the magnetic metals Cr, Fe and Co too low in energy beside many of their compounds, so one that has been made can seem unstable, most of all where that element is among its competing phases.", "r²SCAN can give a metal moments that are too large, or that the real one lacks, and can choose the wrong order."], "values": {"is_altermagnet": false, "largest_spin_moment_within_a_sphere_μB": 1.51}, "structure": {"cell": {"a": 4.262, "c": 6.035}, "sites": [["Ti", "2g", 0, 0.5, 0.2461], ["Co", "1a", 0, 0, 0], ["Ir", "1b", 0.5, 0.5, 0], ["Ir", "1d", 0, 0, 0.5], ["Cu", "1c", 0.5, 0.5, 0.5], ["Al", "2g", 0, 0.5, 0.7511]], "relaxed_in": "r²SCAN", "starting_structure": "a calculated one from the Open Quantum Materials Database"}, "ground_state": {"method": "r²SCAN", "program": "dft", "energy_above_hull_meV_per_atom": 4, "magnetic_order": "antiferromagnetic"}, "notes_on_the_results": {"notes": ["It isn't an altermagnet, since a translation takes one spin's atoms to the other's, which makes the two spins' bands the same at every k-point. None of the orders that were searched is one."]}}